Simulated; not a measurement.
{"formula": "Zn5TeSe4", "space_group": "I-4m2", "property": "point defect", "of": {"defect": "Se on Zn's site", "site": ["Zn", "4e", 0, 0, 0.1937]}, "method": {"name": "r²SCAN supercell at one k-point, searched from several starting structures in PBEsol, corrected for its size, and set against HSE06's band edges", "program": "VASP 6.6.1, with our DFT code for the band edges and the permittivity, and pydefect 0.10.1 for the correction"}, "notes": ["The remaining notes are on the crystal's structure and ground state.", "The gap in r²SCAN is typically 20 to 30% too narrow, by our tests.", "With spin–orbit coupling a gap in r²SCAN is usually too narrow, so it needn't be nearer the real one than the gap without."], "caution": "Some of these results are doubtful; see the notes after them.", "structure": {"cell": {"a": 4.078, "c": 28.681}, "sites": [["Zn", "2a", 0, 0, 0], ["Zn", "4e", 0, 0, 0.1937], ["Zn", "4e", 0, 0, 0.4033], ["Te", "2c", 0, 0.5, 0.25], ["Se", "4f", 0, 0.5, 0.0483], ["Se", "4f", 0, 0.5, 0.6451]], "relaxed_in": "r²SCAN", "starting_structure": "a calculated one from the Materials Project"}, "values": {"host_band_gap_eV": 2.07, "stable_charges": [2, 1, 0, -2], "transition_levels": [{"charges": "+2/+1", "above_valence_band_eV": 0.06, "below_conduction_band_eV": 2.01}, {"charges": "+1/0", "above_valence_band_eV": 0.36, "below_conduction_band_eV": 1.71}, {"charges": "0/-2", "above_valence_band_eV": 1.6, "below_conduction_band_eV": 0.46}], "formation_energy_with_fermi_level_at_valence_band_top_eV": {"+2": 1.83, "+1": 1.89, "0": 2.25, "-1": 4.02, "-2": 5.46}, "formation_energy_with_fermi_level_in_mid_gap_eV": 2.25, "growth_for_these_energies": {"favours_the_defect": "most", "chemical_potentials_from_elements_at_0_K_eV": {"Se": -0.56, "Zn": -1.14}, "in_equilibrium_with": ["the phases into which the crystal would decompose, in its place", "elemental Te", "solid ZnSe from the Materials Project", "solid ZnTe from the Materials Project"]}, "opposite_growth": {"chemical_potentials_from_elements_at_0_K_eV": {"Se": -1.7, "Zn": 0.0}, "in_equilibrium_with": ["the phases into which the crystal would decompose, in its place", "elemental Zn", "solid ZnSe from the Materials Project"], "adds_to_formation_energy_eV": 2.27}, "unpaired_electrons": {"+2": 0, "+1": 1, "0": 0, "-2": 0}, "capture_of_a_carrier": {"charge_before": -2, "captures": "hole", "zero_phonon_line_eV": 1.44, "relaxation_energy_eV": 0.39, "mean_phonon_energy_meV": 16, "huang_rhys_factor": null, "classical_barrier_to_nonradiative_capture_eV": 0.71, "emission_peak_if_radiative_eV": 1.05, "emission_width_at_300_K_eV": 0.34}}, "ground_state": {"method": "r²SCAN", "program": "our DFT code", "energy_above_hull_meV_per_atom": 15, "magnetic_order": "none"}, "notes_on_the_results": {"notes": ["Charges from +4 to −2 were calculated, in a supercell of 90 atoms whose images lie 12.2 Å apart. There, at one mean-value k-point, away from Γ, VASP relaxed 31 defect structures with PBEsol, and then, with r²SCAN, the best at each charge that the defect held. A relaxation stops, often at its first step in the second functional, once it is predicted to gain under 4 meV more in the first or 8 meV in the second, and that gain is counted. One that runs out of steps may have up to 50 meV left. The size correction (after Kumagai and Oba) uses a static permittivity of 9.7 to 9.8 by axis. Of three sites it is on the one that is lowest at a charge of +4, by 0.54 and 0.57 eV in PBEsol. Its other charges were started only there, and on another site its levels may differ.", "Aligned by the mean electrostatic potential, HSE06's valence-band top lies 0.29 eV below r²SCAN's, and its conduction-band bottom 0.21 eV above r²SCAN's, whose gap is 1.57 eV with the supercell's settings. These values leave out spin–orbit coupling, which narrows the ground state's gap by 0.21 eV. Unless it is said below, a deep level stays put while those edges move, so its depth changes by that edge's shift.", "The level (0/−2) takes more than one electron at once (negative U), and there the charge −1 lies 0.16 eV higher.", "At a charge of +2, it has 2 Se at 2.67 to 2.70 Å and 2 Te at 2.71 Å, where Zn had 2 Se at 2.47 Å and 2 Te at 2.60 Å. At a charge of +1, with one unpaired electron and 68% of the atoms' spin on two Se, it has 2 Te at 2.65 Å and 2 Se at 2.71 to 3.10 Å, where Zn had 2 Se at 2.47 Å and 2 Te at 2.60 Å, and lies 0.5 Å off the site. At a charge of 0, it has 2 Te at 2.63 Å and 1 Se at 2.71 Å, where Zn had 2 Se at 2.47 Å and 2 Te at 2.60 Å (of which 1 Se is now 3.44 Å away), and lies 1.0 Å off the site. At a charge of −2, it has 1 Zn at 2.39 Å and 1 Te at 2.47 Å, where Zn had 2 Se at 2.47 Å and 2 Te at 2.60 Å (of which 1 Te is now 3.64 Å away and 2 Se are now 3.03 to 3.42 Å away), and lies 1.7 Å off the site, and one Te atom has moved 1.1 Å away from the defect's site.", "These energies put the crystal 15 meV per atom above its competing phases of other formulas, which is within the functional's error, so it is taken as level with them, which narrows the chemical potentials' range or fixes them.", "At a charge of −2 the defect can capture a hole from the valence-band top, which frees 1.44 eV. The atoms then move, by 17.8 amu^½ Å in mass-weighted distance, and give 0.39 eV to phonons, so the emission peaks at 1.05 eV. Of that relaxation, 0.07 eV is the correction for the cell's size, mostly for the ions' polarisation beyond it. The motion and its forces are only those within the cell. By the forces that set off that motion, the phonons' mean energy is 16 meV, and so the Huang–Rhys factor is 25. That makes the band 0.18 eV wide at half its height in the cold, and 0.34 eV at 300 K. The two states' parabolas cross 0.71 eV up, which is the classical barrier to capture without light. Any error in HSE06's gap passes into these energies. This capture is at the level (−1/−2), 1.44 eV above the valence-band top and 0.62 eV below the conduction-band bottom. That isn't among the levels above, since the state at a charge of −1 misses being stable by 0.16 eV where it comes nearest. In that state, with one unpaired electron and 77% of the atoms' spin on one Se and one Te, it has 1 Se at 2.52 Å and 2 Te at 2.71 to 3.03 Å, where Zn had 2 Se at 2.47 Å and 2 Te at 2.60 Å (of which 1 Se is now 3.43 Å away), and lies 1.2 Å off the site. Stiff modes rule the phonons' mean energy, and far softer ones the atoms' motion, so that Huang–Rhys factor can't be trusted. In our tests in GaN, this method's emission peaks were 0.15 to 0.9 eV too low.", "That near the valence-band top, and at so high a charge, (+2/+1) may not lie in the gap at all, given the error of the correction for the cell's size.", "The level (+2/+1) lies inside r²SCAN's own valence band, and would leave the gap if it moved with that edge to HSE06's. Only the nearest neighbours are listed, so longer bonds may be left out."], "on_the_method": {"known_error": "This sort of defect wasn't checked systematically, but donors' levels deeper than 0.1 eV were 0.4 eV from measured ones on average, and anion vacancies' 0.6 eV; formation energies were 0.5 eV off for Schottky and Frenkel pairs, nearly all in halides, and a like calculation of neutral oxygen vacancies was 0.8 eV off."}}, "run_times": {"this_property": ["Our DFT code, r²SCAN single point (10 atoms, 49 k-points): 7 s on 4 vCPUs (Intel Xeon 6975P-C).", "Our DFT code, HSE06 single point (10 atoms, 49 k-points): 40 s on 16 vCPUs (Intel Xeon).", "Our DFT code, r²SCAN single point with band energies (10 atoms, 81 k-points, bands at 4 k-points): 9 s on 4 vCPUs (Intel Xeon 6975P-C).", "Our DFT code, r²SCAN DFPT Γ-point phonons, permittivity and Born charges with their ground state (10 atoms, 81 k-points, 392-point k-mesh for the density and further k-points of its own for the field's response): 68 s on 16 vCPUs (AMD EPYC).", "pydefect, finite-size charge corrections, 31 runs: 2 to 4 s each on 4 vCPUs, summing to 85 s.", "Its runs, timed or not, include those on the perfect crystal, and any on an element, but not those behind its hull of competing phases."]}}